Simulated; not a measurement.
{"formula": "LaRhBi2", "space_group": "P4/nmm", "property": "magnetic ordering temperature, exchange couplings and magnons", "method": {"name": "r²SCAN linear response, with a classical Monte Carlo", "program": "The DFT code and UppASD 6.0.2"}, "notes": ["The spins are turned slightly, with all the electrons free to relax, and the energy is mapped on E = −Σ J e·e over pairs of unit vectors, so a positive J favours parallel spins.", "The Curie–Weiss temperature is much rougher than an ordering temperature, and can have the wrong sign where couplings compete.", "A coupling's neighbours are the number of such pairs that an atom of its first site has, on average.", "The values leave out spin–orbit coupling.", "The remaining notes are on the crystal's structure and ground state.", "The magnetic orders were compared without spin–orbit coupling, which is strong on Rh, and can change which is lowest."], "caution": "Some of these results are doubtful; see the notes after them.", "values": {"curie_temperature_K": 134, "mean_field_temperature_K": 247, "curie_weiss_temperature_K": 247, "model_keeps_the_order": true, "magnon_bandwidth_meV": 537, "mean_spins_with_what_they_induce_μB": {"Rh": 0.5}, "chief_couplings": [{"pair": "Rh–Rh", "distance_Å": 3.25, "neighbours": 4, "J_meV": 18.0}, {"pair": "Rh–Rh", "distance_Å": 4.6, "neighbours": 4, "J_meV": -4.8}, {"pair": "Rh–Rh", "distance_Å": 6.5, "neighbours": 4, "J_meV": 3.6}, {"pair": "Rh–Rh", "distance_Å": 7.27, "neighbours": 8, "J_meV": -1.0}, {"pair": "Rh–Rh", "distance_Å": 15.42, "neighbours": 8, "J_meV": -0.04}, {"pair": "Rh–Rh", "distance_Å": 15.42, "neighbours": 8, "J_meV": 0.02}]}, "structure": {"origin_choice": 2, "cell": {"a": 4.6, "c": 10.019}, "sites": [["La", "2c", 0.25, 0.25, 0.2356], ["Rh", "2a", 0.75, 0.25, 0], ["Bi", "2b", 0.75, 0.25, 0.5], ["Bi", "2c", 0.25, 0.25, 0.8499]], "relaxed_in": "r²SCAN+rVV10", "starting_structure": "a calculated one from the Alexandria database"}, "ground_state": {"method": "r²SCAN+rVV10", "program": "dft", "energy_above_hull_meV_per_atom": 21, "magnetic_order": "ferromagnetic", "kind_of_order_is_decided_in_this_method": false}, "notes_on_the_results": {"notes": ["In this calculation it is a metal.", "All of one atom's couplings add up to: Rh +64.0 meV. The model fades them out between 12 and 24 Å, and each sum is of the faded ones, though the chief couplings are given whole.", "In the model this order is stable against every small turn, so no spiral, canting or other order lies lower.", "In one direction its order has next to no stiffness, since its layers or chains are hardly coupled or since couplings cancel, and a lone layer or chain of such spins never quite orders. So the Monte Carlo's figure is only an estimate: the temperature at which the order spreads across the finite sample that was simulated, or across one of its layers. Whether and where the real crystal orders would depend on its anisotropy and on quantum fluctuations, which are left out. Couplings that oppose this order cancel 31% of those that favour it. The Monte Carlo's figure is sensitive to errors in that share.", "The magnons are from linear spin-wave theory without anisotropy, and the stiffness D of ħω = Dq² is 509 meV Å², the geometric mean of three principal values that run from 110 to 1100. That is an exchange stiffness A of 0.97 pJ/m. But the long waves depend too much on distant couplings for that to be given as a value. The higher magnons would be broadened by the electrons' spin flips. The model holds these small moments at a fixed size, so its magnons may be far off.", "The response is on a k-mesh of 432 points, with a smearing of 0.1 eV.", "Moments this small change their size as they turn, which the model leaves out, so the temperatures may be wrong by a factor of two or more.", "A metal's distant couplings converge slowly. In our test on 142 metals of up to 16 atoms, by the force theorem, a k-mesh 1.5 times as fine, with the couplings faded out by 36 Å, changed the mean-field temperature by a median 1%. It changed those stiffnesses and magnon speeds that we would give as values by a median 3%, and one in ten by over 14%, and it reversed the order's stability against small turns in 9 of the metals.", "The remaining notes are on the crystal's structure and ground state.", "The magnetic order is undecided, since the lowest states are too close to rank with confidence. DFT often gives a metal weak moments that the real one lacks, so this one's may not be real."]}, "run_times": {"this_property": ["r²SCAN single point (8 atoms, 64 k-points, spin-polarised, light settings): 11 s on 4 vCPUs (AMD EPYC).", "r²SCAN single point with exchange couplings (8 atoms, 432 k-points, spin-polarised): 4.2 min on 8 vCPUs (Intel Xeon).", "UppASD, classical Heisenberg Monte Carlo temperature scan with the model's ground state and spin waves (2 spins and 548 couplings per cell, supercells of some thousands of spins): 7.2 min on 2 vCPUs (AMD EPYC).", "Together these used 48 vCPU-minutes."]}}